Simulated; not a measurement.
{"formula": "BaV10O15", "space_group": "Cmce", "property": "core-level shift in X-ray photoemission", "of": {"line": "Ba 3d", "reference": "barium, in space group 229"}, "method": {"name": "r²SCAN without a U or spin–orbit coupling, with a core electron taken out of one atom in a supercell of 104 atoms, and the valence electrons relaxed (ΔSCF). Our own script subtracts the reference crystal's result", "program": "VASP 6.6.1, with our DFT code and pydefect 0.10.1 for a charged supercell's images", "known_error": "Our only tests on magnets were ten lines of Fe, Co, Ni, NiO, Co₃Sn₂S₂, CuBi₂O₄ and VN (to which r²SCAN gives moments), of which divalent Cu's lay 1.5 eV below the measured one, and the others from 0.7 below to 0.4 above, while in ionic oxides without moments most lines were about 1 eV too high."}, "notes": ["The hole leaves the supercell charged. The screening part includes a correction of +0.22 eV for its periodic images, with the electrons' permittivity of 7.5 to 11.9 that our DFT code gives in PBEsol+U.", "Counted from the valence band's top, as the known error's measurements of such crystals are too, a shift tells as much of that top as of the atom's charge. Counted from the Fermi level, as most spectra are, the line would lie higher by up to that top's real distance from the conduction band. The top is r²SCAN's, whose error differs between kinds of state, so a small shift between two crystals with unlike tops may be the functional's.", "A positive shift is a higher binding energy than the reference's. The initial-state part is from the level's depth in the ground state, and the screening part is positive where the hole is screened less well than in the reference. Satellites, vibrations and surfaces are left out.", "The level's depth is from the crystal's own cell, and the screening part from two runs of the supercell with the same settings, with the hole and without. There the hole's atom is a species of its own, and the others may have softer PAW files.", "The reference was calculated at its measured structure.", "The remaining notes are on the crystal's structure and ground state.", "In our tests on oxides, the gap in r²SCAN with a U missed measured ones by 0.5 eV on average, and was about as often too wide as too narrow.", "r²SCAN+U can choose the wrong magnetic order, or give one to a crystal that really has none."], "caution": "The crystal's structure or ground state is in some doubt; see the notes after the results.", "structure": {"cell": {"a": 11.58, "b": 10.174, "c": 9.547}, "sites": [["Ba", "4a", 0, 0, 0], ["V", "8f", 0, 0.1773, 0.3687], ["V", "16g", 0.1248, 0.0861, 0.6416], ["V", "16g", 0.2442, 0.166, 0.1186], ["O", "4b", 0.5, 0, 0], ["O", "8d", 0.2601, 0, 0], ["O", "8e", 0.25, 0.3223, 0.25], ["O", "8f", 0, 0.1573, 0.7542], ["O", "16g", 0.123, 0.2381, 0.5032], ["O", "16g", 0.1258, 0.0866, 0.2578]], "relaxed_in": "r²SCAN+U (U = 1 eV on V)", "starting_structure": "a measured one from the Crystallography Open Database"}, "values": {"binding_energy_from_the_valence_band_top_eV": 780.66, "binding_energy_shift_eV": 0.16, "initial_state_part_eV": -1.47, "screening_part_eV": 1.62, "counted_from": "the valence band's top", "reference_counted_from": "the Fermi level"}, "ground_state": {"method": "r²SCAN+U", "program": "our DFT code", "energy_above_hull_meV_per_atom": 0, "magnetic_order": "antiferromagnetic", "kind_of_order_is_decided_in_this_method": false}, "notes_on_the_results": {"notes": ["The spins were started in the crystal's antiferromagnetic order, but without its U. The reference, barium, is calculated with no moments allowed, so any shift includes what the moments themselves do.", "The remaining notes are on the crystal's structure and ground state.", "The magnetic order is undecided, since the lowest states are too close to rank with confidence.", "In its magnetic order, a distortion strains the crystal by up to 0.3% and shifts atoms by up to 0.01 Å, which is averaged out in the structure that is given."]}, "run_times": {"this_property": ["Our DFT code, PBEsol+U DFPT permittivity and Born charges with their ground state (52 atoms, 60 k-points, 96-point k-mesh for the field's response in a reduced basis, spin-polarised): 43 min on 32 vCPUs (Intel Xeon).", "pydefect, image-charge correction: 2 s on 4 vCPUs (AMD EPYC).", "Its runs, timed or not, include those on its reference."]}}